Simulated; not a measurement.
{"formula": "La5Sn", "space_group": "Cmmm", "property": "Mössbauer parameters", "of": {"nucleus": "119Sn"}, "method": {"name": "r²SCAN", "program": "dft", "known_error": "In our tests its isomer shifts missed 27 measured ones by 0.12 mm/s on average, and its splittings were typically a quarter off, and too large for tin(II)."}, "notes": ["The parameters are for atoms at rest. Velocities are for the γ ray of 23.87 keV. The splitting has the sign of eQVzz, for the excited level's tabulated quadrupole moment Q of −132 mb (Stone, IAEA, INDC(NDS)-0833, 2021).", "The hyperfine field rests on the calculated magnetic order, leaves out its orbital and dipolar parts, and isn't given as a value. At Sb in Pd₂MnSb it was 15% too large (Phys. Rev. C 13, OSTI 7362589).", "The isomer shift is against CaSnO₃ or SnO₂, from the density at the nucleus by a straight line that is fitted to the measured shifts of 27 sites. How well it ranks similar crystals hasn't been tested.", "Spin–orbit coupling is left out, which can move the gradients at and beside Sn. In our tests it moved some heavy elements' by next to nothing, and Bi's in Bi₂Se₃ by over half.", "The gradients are those of the magnetic state, whose order, uneven filling of the orbitals or slight distortion can give a site a gradient or an asymmetry that the structure's symmetry forbids."], "caution": "The crystal's structure or ground state is in some doubt; see the notes after the results.", "values": {"sites": {"Sn": {"isomer_shift_mm_per_s": 1.8, "quadrupole_splitting_mm_per_s": -0.53, "Vzz_1e21_V_per_m2": 6.17, "asymmetry": 0.48, "Vzz_axis": "along b", "contact_hyperfine_field_T": null}}}, "structure": {"cell": {"a": 5.014, "b": 16.289, "c": 5.013}, "sites": [["La", "2a", 0, 0, 0], ["La", "4i", 0, 0.3452, 0], ["La", "4j", 0, 0.1606, 0.5], ["Sn", "2c", 0.5, 0, 0.5]], "relaxed_in": "r²SCAN", "starting_structure": "a calculated one from the Alexandria database"}, "ground_state": {"method": "r²SCAN", "program": "dft", "energy_above_hull_meV_per_atom": 44, "magnetic_order": "ferromagnetic", "kind_of_order_is_decided_in_this_method": false}, "notes_on_the_results": {"notes": ["At Sn the calculation gives a contact hyperfine field of −8.1 T, counted as positive along the crystal's net spin moment.", "By Löwdin's projections, Sn's valence shell holds 1.38 s and 2.95 p electrons, of which the p orbital along the axis of Vzz holds 0.93 electrons, and the two across it 1.01 each on average. These counts move charge from anions to cations, so they compare only between sites with like neighbours, and to about 0.03 electron. In our tests an imbalance of under 0.2 electron followed the gradient poorly. In a few test crystals an s electron was worth about +3.6 mm/s of shift, and a p electron −0.4.", "The remaining notes are on the crystal's structure and ground state.", "The magnetic order is undecided, since the lowest states are too close to rank with confidence. DFT often gives a metal weak moments that the real one lacks, so this one's may not be real."]}, "run_times": {"this_property": ["r²SCAN single point with electric field gradients, 2 runs (6 atoms, spin-polarised): 57 s (972 k-points) and 82 s (1,944 k-points) on 16 vCPUs (AMD EPYC).", "r²SCAN single point, 2 runs (6 atoms, 400 k-points, spin-polarised): 2.1 to 2.3 min each on 4 vCPUs (AMD EPYC).", "Together these used 55 vCPU-minutes."]}}